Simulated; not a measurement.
{"material": "amorphous Ge₄₀Sb₂₁Te₃₉", "family": "selector and phase-change alloys", "design": {"base": "Ge", "second": "Te", "second_percent": 39, "third": "Sb", "third_percent": 21, "fourth": null, "fourth_percent": 0}, "nominal_atomic_percent": {"Ge": 40.0, "Sb": 21.0, "Te": 39.0}, "method": "One cell of this glass, which learned potentials quenched from the melt and DFT then relaxed. One cell's values scatter about the glass's. The melts were cooled under a load, which was chosen to bring six trial glasses near their measured densities. So fast a quench leaves more disorder than a real glass has, and the composition may really crystallise or unmix. The cells were relaxed in r²SCAN+rVV10 at one k-point, without spin, first by VASP and then more tightly by our DFT code, which moved this cell's atoms by up to 0.99 Å. The density, the neighbours, the spectrum and HSE06's levels are our DFT code's, of the cells as it left them. The moduli, the formation energy and any dielectric constant are VASP's, of the cells as VASP had left them. A cell counts as relaxed if no force is over 0.15 eV/Å. A learned potential proposes how the ions follow a strain or a field, and directions in which it slides are pinned. That can leave one cell's modulus a fifth too high. The moduli are Voigt's averages, an upper bound. Neighbours are counted within 0.4 Å of the sum of their covalent radii but not across four-membered rings, and their means are over the atoms. The mean bond length averages each kind of bond's median. The formation energy is from the elements' crystals and molecules, whose runs had their own cutoff and k-meshes, with no correction. The electrons' responses are plain r²SCAN's. The spectrum is our DFT code's, of independent electrons on a 2×2×2 mesh, with the empty bands raised by HSE06's shift. Tauc's line is fitted where α is 100,000 to 400,000 per cm. The index is at 1550 nm, from that spectrum alone. The index leaves out the defects' absorption, below the Tauc gap or under 0.25 eV in r²SCAN. A nearly gapless cell's index can be a fifth from the others'. In plain r²SCAN this cell's gap is 0.32 eV at Γ, but 0.08 eV on the spectrum's mesh, so a gap at Γ overstates its band gap.", "check_against_measurements": {"summary": "Against measurements on chalcogenide films and glasses, this method's mean error, and its root-mean-square error in a change, were: density 3% low and 4% (32 cases, and 1 with no value); Young's modulus 14% low and 20% (32 cases); index 7% high and 11% (18 cases); dielectric constant κ 4% high and 24% (8 cases, and 2 with no value); Tauc gap 22% low and 29% (27 cases). Over amorphous materials of all sorts, they were 1% high and 2% for 50 bond lengths, and 1% high and 13% for 53 coordination numbers. Between like materials the Tauc gap did no better than predicting no change. There were too few cases to judge dielectric constant κ. No formation energy or thermal conductivity was compared. The check didn't have our DFT code's relaxation, spectra and levels, so the errors with those are untested.", "properties": {"density": {"bar": "met", "least_change_taken_as_resolved": "10%"}, "Young's modulus": {"bar": "missed, with an error in a change of 20%, against a bar of 13% and 44% for predicting no change", "least_change_taken_as_resolved": "22%"}, "refractive index": {"bar": "missed, with an error in a change of 11%, against a bar of 3.5% and 22% for predicting no change", "least_change_taken_as_resolved": "13%"}, "mean bond length": {"bar": "missed, with an error in a change of 2.7% among films, against a bar of 2% and 22% for predicting no change", "least_change_taken_as_resolved": "4%"}, "mean coordination number": {"bar": "missed, with an error in a change of 13% (15% among films), against a bar of 10% and 69% for predicting no change", "least_change_taken_as_resolved": "17%"}}, "failed": {"Tauc gap, between like materials": "an error in a change of 29%, against a bar of 9% and 24% for predicting no change"}}, "atoms_in_the_cell": {"Ge": 41, "Sb": 22, "Te": 40}, "density_g_per_cm3": 5.548, "youngs_modulus_gpa": null, "mean_coordination": 3.087, "mean_bond_length_angstrom": 2.686, "formation_energy_ev_per_atom": 0.089, "refractive_index": 4.732, "tauc_gap_ev": 0.356, "bulk_modulus_gpa": null, "shear_modulus_gpa": null, "hse06_gap_between_levels_at_gamma_ev": 0.483, "failures": ["It gave no response to a field. As VASP had left it, its gap in r²SCAN is under 0.25 eV, which is too narrow for a finite field."], "structure_from_the_learned_potential": {"cubic_cell_side_angstrom": 14.676, "positions_angstrom": {"Ge": [[2.599, 6.711, 9.711], [0.014, 13.186, 9.457], [3.12, 7.26, 13.446], [10.651, 13.199, 14.58], [11.78, 12.498, 1.938], [13.827, 0.718, 6.7], [4.634, 4.252, 1.205], [7.281, 13.664, 7.918], [13.788, 0.862, 13.609], [13.736, 11.788, 5.915], [2.678, 9.082, 9.012], [13.632, 3.479, 1.893], [10.567, 5.963, 9.472], [6.661, 8.681, 4.918], [10.402, 2.675, 12.186], [12.404, 1.631, 0.904], [2.33, 2.089, 4.216], [7.11, 1.048, 6.642], [11.495, 6.633, 11.686], [2.966, 3.683, 12.526], [7.923, 7.787, 10.665], [12.882, 14.543, 2.716], [10.137, 2.263, 0.041], [8.086, 5.612, 9.369], [12.609, 13.979, 5.101], [6.815, 12.122, 6.083], [8.15, 0.793, 4.37], [12.494, 8.967, 11.691], [2.65, 7.164, 5.75], [1.188, 1.823, 12.289], [6.949, 0.036, 11.527], [7.041, 2.253, 10.462], [10.242, 9.786, 12.287], [12.782, 3.843, 4.165], [13.665, 9.448, 9.443], [9.393, 11.178, 14.11], [5.68, 10.404, 0.745], [4.776, 8.156, 0.333], [3.551, 0.445, 9.252], [6.59, 14.188, 13.908], [1.198, 8.391, 12.404]], "Sb": [[12.994, 10.09, 2.367], [5.089, 10.416, 3.444], [0.781, 13.932, 2.409], [5.526, 13.231, 9.844], [9.326, 4.061, 1.89], [10.217, 3.023, 4.455], [13.604, 6.256, 7.347], [5.157, 9.874, 8.505], [12.344, 13.535, 12.525], [9.596, 5.403, 5.926], [4.453, 6.014, 11.52], [9.803, 14.323, 8.619], [13.646, 5.902, 0.81], [11.717, 4.161, 7.941], [4.003, 14.428, 14.661], [6.53, 2.586, 2.661], [8.709, 0.126, 0.856], [7.0, 13.066, 3.551], [5.775, 4.029, 5.09], [9.677, 11.667, 3.396], [12.318, 6.411, 4.738], [8.673, 2.389, 8.334]], "Te": [[3.37, 11.584, 0.32], [9.4, 13.811, 11.405], [8.092, 4.248, 11.838], [9.268, 7.407, 13.013], [0.163, 13.207, 14.36], [3.523, 8.173, 2.627], [13.141, 0.856, 9.328], [8.975, 10.122, 10.034], [0.439, 2.722, 9.915], [0.62, 11.209, 3.5], [5.619, 8.691, 11.443], [1.683, 10.523, 10.941], [2.471, 5.21, 7.653], [0.078, 7.061, 3.21], [4.641, 0.413, 2.867], [6.9, 11.571, 13.332], [2.557, 14.337, 11.688], [0.015, 3.058, 5.828], [11.526, 8.078, 8.132], [9.13, 9.596, 1.447], [13.919, 9.218, 13.864], [4.258, 11.556, 6.341], [1.195, 9.29, 6.936], [3.254, 4.661, 3.981], [1.132, 13.708, 6.913], [2.128, 5.25, 0.067], [5.243, 7.485, 6.834], [8.299, 9.98, 6.468], [12.476, 11.805, 8.712], [7.764, 6.66, 3.748], [12.351, 4.449, 12.828], [10.082, 13.844, 5.587], [6.354, 6.113, 0.247], [5.024, 2.586, 13.766], [4.643, 1.718, 6.386], [10.972, 6.37, 1.718], [0.28, 6.475, 10.873], [11.556, 9.933, 4.799], [1.276, 2.299, 1.684], [4.597, 2.881, 9.921]]}}, "structure_relaxed_by_dft": {"cubic_cell_side_angstrom": 14.767, "positions_angstrom": {"Ge": [[2.522, 6.763, 9.764], [0.78, 13.206, 8.681], [3.116, 7.269, 13.546], [10.545, 13.212, 0.012], [11.673, 12.55, 2.031], [14.125, 0.829, 6.391], [4.524, 4.006, 1.196], [7.001, 13.967, 8.065], [13.698, 0.879, 13.637], [13.877, 11.882, 5.666], [2.635, 9.084, 8.971], [13.722, 3.508, 1.861], [10.581, 6.114, 9.532], [7.07, 8.522, 4.911], [10.371, 2.676, 12.312], [12.442, 1.64, 0.913], [2.408, 2.394, 4.407], [7.249, 1.32, 6.823], [11.511, 6.68, 11.775], [2.733, 3.79, 12.609], [7.914, 7.807, 10.833], [12.888, 14.586, 2.649], [10.157, 2.261, 0.077], [8.07, 5.638, 9.538], [12.65, 14.131, 5.06], [6.481, 12.401, 6.241], [8.228, 0.861, 4.526], [12.598, 9.007, 11.763], [2.761, 7.137, 5.741], [0.996, 1.903, 12.32], [6.892, 0.035, 11.802], [7.102, 2.174, 10.608], [10.312, 9.821, 12.446], [12.867, 3.95, 4.121], [13.828, 9.554, 9.438], [9.365, 11.136, 14.326], [5.465, 10.373, 0.756], [4.677, 8.027, 0.535], [3.489, 0.284, 9.507], [6.563, 14.208, 14.182], [1.267, 8.55, 12.488]], "Sb": [[12.775, 10.133, 2.284], [5.411, 10.33, 3.48], [0.664, 13.856, 2.294], [5.472, 13.269, 10.123], [9.376, 4.042, 1.954], [10.474, 2.731, 4.289], [13.638, 6.419, 7.321], [5.132, 9.803, 8.387], [12.173, 13.575, 12.721], [9.367, 4.534, 6.275], [4.409, 6.057, 11.517], [9.614, 13.971, 8.795], [13.68, 5.844, 0.572], [11.768, 4.286, 7.98], [3.927, 14.475, 0.102], [6.554, 2.5, 2.45], [8.733, 0.138, 0.975], [6.843, 13.267, 3.724], [6.111, 4.496, 4.471], [9.661, 11.754, 3.622], [12.638, 6.558, 4.592], [9.016, 2.058, 8.73]], "Te": [[3.283, 11.609, 0.033], [9.279, 13.697, 11.623], [8.067, 4.25, 11.998], [9.271, 7.432, 13.143], [0.031, 13.32, 14.294], [3.266, 8.623, 2.717], [13.775, 0.564, 9.052], [9.068, 10.082, 10.153], [0.536, 2.75, 9.86], [0.524, 11.111, 3.095], [5.575, 8.715, 11.53], [1.797, 10.611, 10.924], [2.437, 5.252, 7.714], [0.212, 7.018, 3.083], [4.688, 0.404, 3.164], [6.869, 11.586, 13.568], [2.476, 14.485, 11.957], [0.079, 3.317, 5.771], [11.596, 8.239, 8.185], [9.247, 9.587, 1.633], [14.046, 9.304, 13.955], [4.011, 11.532, 6.381], [1.102, 9.313, 6.888], [3.36, 4.928, 3.851], [1.428, 14.063, 6.052], [2.061, 5.242, 0.036], [5.401, 7.423, 6.769], [8.124, 10.349, 6.541], [13.021, 12.044, 8.453], [9.46, 7.03, 5.004], [12.434, 4.422, 12.744], [10.139, 14.001, 5.724], [6.333, 6.077, 1.001], [4.828, 2.544, 13.675], [5.215, 2.924, 6.644], [11.014, 6.316, 1.511], [0.231, 6.633, 11.023], [11.69, 10.166, 4.954], [1.272, 2.291, 1.906], [4.655, 2.689, 9.913]]}}, "structure_as_vasp_had_left_it": {"cubic_cell_side_angstrom": 14.792, "positions_angstrom": {"Ge": [[2.536, 6.759, 9.737], [0.049, 13.446, 9.327], [3.119, 7.291, 13.537], [10.645, 13.22, 14.783], [11.769, 12.574, 2.028], [13.983, 0.841, 6.568], [4.53, 4.003, 1.17], [7.063, 13.983, 8.048], [13.761, 0.873, 13.682], [13.904, 11.956, 5.925], [2.625, 9.076, 8.92], [13.762, 3.523, 1.859], [10.574, 6.128, 9.515], [7.07, 8.536, 4.855], [10.416, 2.699, 12.315], [12.482, 1.652, 0.916], [2.435, 2.315, 4.416], [7.274, 1.319, 6.809], [11.529, 6.684, 11.759], [2.769, 3.78, 12.562], [7.912, 7.841, 10.824], [12.918, 14.644, 2.687], [10.201, 2.267, 0.062], [8.061, 5.654, 9.546], [12.669, 14.141, 5.1], [6.523, 12.41, 6.224], [8.263, 0.843, 4.506], [12.618, 9.007, 11.749], [2.748, 7.096, 5.718], [1.044, 1.853, 12.353], [7.027, 0.043, 11.821], [7.177, 2.203, 10.645], [10.341, 9.849, 12.395], [12.897, 3.93, 4.128], [13.821, 9.528, 9.453], [9.445, 11.155, 14.302], [5.487, 10.392, 0.751], [4.664, 8.049, 0.528], [3.614, 0.273, 9.528], [6.642, 14.221, 14.19], [1.255, 8.54, 12.456]], "Sb": [[13.0, 10.216, 2.362], [5.39, 10.362, 3.481], [0.701, 13.997, 2.31], [5.606, 13.285, 10.162], [9.386, 4.042, 1.939], [10.484, 2.727, 4.279], [13.663, 6.432, 7.288], [5.129, 9.808, 8.345], [12.258, 13.602, 12.706], [9.345, 4.543, 6.243], [4.431, 6.089, 11.506], [9.696, 14.065, 8.753], [13.735, 5.864, 0.565], [11.759, 4.316, 7.94], [3.974, 14.513, 0.008], [6.578, 2.491, 2.413], [8.817, 0.114, 0.968], [6.87, 13.263, 3.693], [6.107, 4.475, 4.458], [9.717, 11.719, 3.544], [12.638, 6.546, 4.567], [9.028, 2.117, 8.705]], "Te": [[3.317, 11.63, 14.782], [9.412, 13.714, 11.598], [8.117, 4.295, 12.026], [9.29, 7.471, 13.132], [0.1, 13.35, 14.377], [3.22, 8.659, 2.692], [13.22, 0.963, 9.152], [9.089, 10.1, 10.108], [0.493, 2.684, 9.899], [0.588, 11.327, 3.441], [5.568, 8.759, 11.512], [1.793, 10.606, 10.876], [2.448, 5.212, 7.712], [0.219, 7.031, 3.089], [4.73, 0.387, 3.16], [6.93, 11.593, 13.583], [2.568, 14.463, 11.99], [0.065, 3.241, 5.797], [11.603, 8.232, 8.169], [9.394, 9.56, 1.553], [14.068, 9.293, 13.94], [4.032, 11.569, 6.35], [1.112, 9.31, 6.82], [3.341, 4.868, 3.844], [1.194, 13.98, 6.753], [2.067, 5.235, 14.765], [5.405, 7.43, 6.724], [8.151, 10.34, 6.499], [12.702, 11.919, 8.663], [9.47, 7.029, 4.95], [12.485, 4.438, 12.743], [10.144, 13.959, 5.692], [6.323, 6.097, 1.012], [4.871, 2.561, 13.661], [5.208, 2.888, 6.621], [11.05, 6.31, 1.482], [0.246, 6.599, 11.002], [11.722, 10.164, 4.921], [1.303, 2.308, 1.877], [4.734, 2.694, 9.925]]}}, "notes_on_the_results": {"why_null": "Values of youngs_modulus_gpa, bulk_modulus_gpa and shear_modulus_gpa that aren't known to be sound are left out."}, "run_times": ["melt and quench on a learned NEP in LAMMPS, and an anneal on PET-MAD-S 1.6, 6 runs (97 to 103 atoms): 1,094 to 1,208 s each on 4 vCPUs (AMD EPYC).", "r²SCAN+rVV10 relaxation in our DFT code, 6 runs (97 to 103 atoms): 65 to 132 s each on 8 vCPUs (AMD EPYC, Intel Xeon).", "r²SCAN optical spectrum and HSE06 levels in our DFT code, 6 runs (97 to 103 atoms): 113 to 281 s each on 16 vCPUs (AMD EPYC, Intel Xeon)."]}